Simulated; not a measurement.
{"formula": "Sc2Ti2Ge2C", "space_group": "I4/mmm", "property": "orbital make-up of the electronic states", "method": {"name": "r²SCAN, with Löwdin's projections of the states", "program": "our DFT code", "known_error": "In our tests on 61 crystals, our DFT code and VASP agreed within 0.05 eV on a centre and 1 point on a share nine times in ten, but another choice of orbitals often changes a share by 10 to 60% of itself, and typically moves a centre by 0.1 eV, or by 0.3 for an early metal's d and 0.7 for a metal's p."}, "notes": ["Our DFT code projects the states on free atoms' orbitals, made orthogonal by Löwdin's method, and our own script averages over energy, so counts and shares are approximate.", "A shell's centre is the mean energy of the middle 80% of its filled states, over all its element's atoms, and its marks are the means around their 10% and 90% points. Its count includes its share of the bonds, so a formally empty shell has one too.", "Energies are from the Fermi level, and states are counted down to −17 eV. A shell may have gaps between its marks, so its centre is a mean and needn't be a level. Weight in a distant band can pull a mark far out, and the centre too.", "Densities of states are of both spins, and are converged to about 5%, except beside narrow peaks and in dips. Those at the Fermi level are averaged over about 0.1 eV, so beside a steep edge they take in its tail.", "The rest of the states lies in shells that aren't named, such as most elements' outer s, or in no orbital, as between the atoms. Most metals' empty p shells aren't projected on, so their neighbours' counts and shares take in part of that weight.", "The d shell of Sc is wide enough to take in part of the neighbours' states, so its weight in the filled states and at the Fermi level can be too high."], "caution": "The crystal's structure or ground state is in some doubt; see the notes after the results.", "structure": {"cell": {"a": 4.098, "c": 14.139}, "sites": [["Sc", "4e", 0, 0, 0.1639], ["Ti", "4c", 0, 0.5, 0], ["Ge", "4e", 0, 0, 0.3648], ["C", "2a", 0, 0, 0]], "relaxed_in": "r²SCAN", "starting_structure": "a calculated one from the Alexandria database"}, "values": {"filled_shells": {"Sc 3d": {"electrons_per_atom": 1.8, "centre_eV": -2.23, "lower_mark_eV": null, "upper_mark_eV": -0.3}, "Ti 3d": {"electrons_per_atom": 2.8, "centre_eV": -2.62, "lower_mark_eV": null, "upper_mark_eV": -0.4}, "Ge 4s": {"electrons_per_atom": 1.4, "centre_eV": -8.95, "lower_mark_eV": -9.5, "upper_mark_eV": -7.2}, "Ge 4p": {"electrons_per_atom": 3.4, "centre_eV": -2.69, "lower_mark_eV": -4.5, "upper_mark_eV": -1.6}, "C 2p": {"electrons_per_atom": 3.4, "centre_eV": -3.77, "lower_mark_eV": -5.1, "upper_mark_eV": -2.4}}, "states_at_the_fermi_level_per_eV_per_atom": 0.52, "mean_states_per_eV_per_atom_in_ranges_from_the_fermi_level": {"−1.5 to 0 eV": 0.3, "−0.3 to 0 eV": 0.4, "0 to 0.3 eV": 0.71, "0 to 1.5 eV": 0.78}, "shares_at_the_fermi_level_percent": {"Ti 3d": 52, "Sc 3d": 36, "Ge 4p": 5, "C 2p": 2, "the rest": 4}, "states_at_the_fermi_level_per_eV_per_atom_of_its_element": {"Sc 3d": 0.65, "Ti 3d": 0.94, "Ge 4s": 0.006, "Ge 4p": 0.096, "C 2p": 0.063}}, "ground_state": {"method": "r²SCAN", "program": "our DFT code", "energy_above_hull_meV_per_atom": 26, "magnetic_order": "ferromagnetic"}, "notes_on_the_results": {"notes": ["Part of Sc 3d lies far down, among the s bands, which pull its lower mark down to −6.6 eV, so that isn't given as a value.", "Part of Ti 3d lies far down, among the s bands, which pull its lower mark down to −6.7 eV, so that isn't given as a value.", "Within 1.5 eV of the Fermi level the density of states, per eV and atom and averaged over about 0.1 eV, is highest (0.91) at the upper end of that range. Within 1.5 eV of the Fermi level it is lowest (0.15) at −0.85 eV.", "The remaining notes are on the crystal's structure and ground state.", "DFT often gives a metal weak moments that the real one lacks, so this one's may not be real."]}, "run_times": {"this_property": ["Our DFT code, r²SCAN single point with density of states (7 atoms, 9×9×9 k-mesh, 17×17×17 k-mesh for the density of states, spin-polarised): 35 s on 16 vCPUs (AMD EPYC)."]}}